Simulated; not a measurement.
{"material": "amorphous Zn₃₅Si₃₀W₂₀Sn₁₅ oxide", "nominal_atomic_percent": {"O": 64.91, "Si": 10.53, "Sn": 5.26, "W": 7.02, "Zn": 12.28}, "how_its_cells_were_made": "The learned potential PET-MAD-S 1.6 cooled 6 melts of about 99 atoms (starting temperature 3500 to 4300 K) at 77 to 95 K/ps, with its pressure corrected to DFT's, to 45% of their starting temperature, and then to 300 K in a few ps. VASP, in r²SCAN+rVV10 without spin, then relaxed each glass's atoms and volume at 0 K. Springs kept the hot anions from pairing. So fast a quench leaves more disorder than a real glass has, and the composition may really crystallise or unmix.", "cell": "Number 3 of 6. One cell's values scatter about the glass's.", "atoms_in_the_cell": {"O": 63, "Si": 10, "Sn": 5, "W": 7, "Zn": 12}, "structure": {"method": "A learned potential's quench, last relaxed in r²SCAN+rVV10 by our DFT code.", "cubic_cell_side_angstrom": 10.959, "positions_angstrom": {"O": [[1.14, 0.81, 9.59], [4.74, 5.82, 5.39], [6.9, 2.58, 9.29], [2.45, 4.78, 6.65], [10.9, 5.06, 3.44], [8.94, 6.13, 0.88], [9.12, 7.52, 9.92], [7.78, 1.92, 0.82], [10.04, 3.7, 6.64], [9.53, 7.28, 4.23], [0.52, 6.17, 0.82], [2.55, 9.16, 1.41], [5.44, 10.32, 4.7], [9.24, 0.52, 2.68], [9.92, 8.62, 1.57], [3.95, 4.66, 0.64], [5.38, 10.4, 1.92], [2.26, 6.27, 4.34], [10.05, 2.9, 1.9], [8.62, 0.69, 9.61], [2.28, 7.44, 7.42], [5.07, 8.31, 6.49], [6.47, 5.32, 7.66], [6.92, 1.4, 3.67], [6.69, 7.45, 9.37], [0.41, 10.82, 0.69], [1.73, 2.09, 5.26], [3.37, 1.52, 8.56], [10.85, 5.89, 8.56], [2.55, 5.56, 9.35], [5.48, 10.83, 8.98], [1.77, 2.43, 2.56], [7.51, 3.8, 2.44], [7.96, 10.69, 6.72], [6.91, 6.97, 4.24], [1.07, 3.07, 8.19], [3.1, 9.04, 5.03], [3.17, 0.42, 3.51], [10.35, 0.78, 7.2], [0.27, 6.3, 6.13], [10.05, 9.74, 5.39], [3.01, 9.97, 9.4], [6.82, 7.9, 1.18], [3.0, 0.69, 0.6], [0.6, 10.7, 3.37], [9.92, 9.4, 8.04], [4.74, 7.7, 3.34], [0.73, 8.57, 10.36], [9.35, 3.29, 10.08], [0.72, 8.17, 3.53], [5.24, 5.12, 3.02], [4.7, 4.04, 9.14], [2.43, 3.14, 10.32], [3.87, 10.66, 6.89], [4.0, 2.64, 4.06], [7.53, 3.05, 6.71], [7.88, 9.5, 3.7], [8.32, 5.08, 5.18], [4.98, 2.34, 1.51], [8.21, 7.32, 6.59], [9.0, 2.67, 4.44], [4.94, 3.01, 6.75], [6.61, 5.24, 10.96]], "Si": [[9.6, 10.38, 6.76], [8.22, 2.16, 10.23], [3.98, 0.0, 8.49], [5.39, 6.34, 4.0], [2.51, 1.93, 3.93], [3.47, 4.43, 10.08], [4.44, 9.63, 5.81], [1.97, 2.1, 9.09], [8.29, 6.68, 5.09], [8.71, 3.62, 5.74]], "Sn": [[2.21, 9.56, 3.33], [5.09, 1.03, 3.04], [6.21, 8.93, 2.86], [9.9, 9.49, 3.45], [5.78, 4.14, 1.46]], "W": [[10.52, 7.55, 0.27], [0.5, 6.45, 4.35], [2.02, 10.33, 0.04], [8.49, 2.21, 2.63], [1.6, 5.86, 7.76], [6.11, 3.63, 7.89], [7.46, 6.84, 10.87]], "Zn": [[7.34, 0.01, 4.97], [10.39, 0.13, 9.15], [3.06, 2.63, 1.18], [10.22, 3.91, 8.56], [0.37, 2.23, 6.46], [0.26, 1.23, 2.09], [7.18, 0.14, 8.44], [3.9, 4.03, 5.44], [6.41, 7.33, 7.44], [3.4, 7.17, 5.78], [9.67, 7.49, 7.91], [10.18, 4.78, 1.61]]}}, "density": {"method": "The volume that VASP's r²SCAN+rVV10 gave after the learned potential's quench.", "known_error": "It was 4% from the measured density (root mean square) in 45 oxide glasses and dense films.", "g_per_cm3": 4.99}, "thermal_conductivity": {"method": "Calculated by the harmonic theory of Allen and Feldman, in r²SCAN+rVV10 without spin, by our plane-wave PAW DFT code. That relaxed the cell's atoms again at its volume, to 0.003 eV/Å, and found its force constants by perturbation theory, at 500 eV and Γ. They were interpolated to 4×4×4 wavevectors, with the long-ranged forces of the Born charges. A mode's diffusivity sums its couplings to the others by the heat flux, and we gave that sum's delta function a Gaussian's standard deviation of 1.2 meV, which is four spacings of the lower half of the modes. The modes have Bose–Einstein statistics, and the structure is frozen at every temperature. Anharmonicity, the long free paths of sound waves, any electrons' heat and a film's interfaces are left out.", "known_error": "It usually reads low, and it failed its check on films. For about 55 bulk oxide glasses at room temperature, it gave a median 0.8 of the measured value, and 0.65 to 1.1 for eight in ten. About a quarter of those were measured as diffusivities, which we multiplied by our own heat capacities. For 19 oxide and nitride films the median was 0.8 too, but that range was 0.5 to 1.6, and it predicted the changes between one laboratory's films no better than assuming none. In–Zn and In–Ga–Zn oxides read 0.45 to 0.75, and no oxide of Hf or Zr could be checked. Other temperatures are nearly unchecked, and the cold values can be much lower still, as Si₃N₄'s was at 100 K.", "at_300_k_w_per_m_k": 0.572, "along_x_y_and_z_at_300_k_w_per_m_k": [0.611, 0.517, 0.589], "by_temperature_w_per_m_k": {"100 K": 0.352, "150 K": 0.443, "200 K": 0.501, "250 K": 0.542, "300 K": 0.572, "400 K": 0.613, "500 K": 0.638, "600 K": 0.654}}, "dielectric_response": {"method": "Perturbation theory in r²SCAN+rVV10 by our DFT code, on a shifted 2×2×2 mesh, with the ions' part from the harmonic modes at Γ. One soft mode can dominate that part in a cell.", "known_error": "These weren't themselves checked against measurements. In 356 oxide cells both constants were a median 2% above those of a method in VASP, whose static constant erred by about 25% against measured oxides. That one was 1.6 to 1.8 times too high for five of nine films with much La or Zr, and only 0.4 to 0.6 of the four highest measured constants, those of Nb₂O₅, SrTa₂O₆, LaLuO₃ and a bismuth borate.", "electronic_dielectric_constant": 3.3, "static_dielectric_constant": 10.5, "mean_born_charges_e": {"O": -1.89, "Si": 3.45, "Sn": 4.2, "W": 5.24, "Zn": 2.22}}, "run_times": ["r²SCAN+rVV10 relaxation, perturbation theory with a field and Allen–Feldman sums in our DFT code (97 atoms): 601 s on 16 vCPUs (AMD EPYC)."]}